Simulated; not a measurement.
{"conductor": "CoSi2 (fluorite)", "grain_boundary": "asymmetric 46.8° boundary (1 -12 8)/(14 -3 2) (Σ19)", "series": ["Asymmetric high-angle grain boundaries in CoSi2 (fluorite)", "The asymmetric 46.8° boundary (1 -12 8)/(14 -3 2) (Σ19) in cubic conductors"], "method_of_the_energies": "Plane-wave PAW DFT in our DFT code, at 0 K, without vibrations or spin–orbit coupling. The periodic cell has 480 atoms, and two boundaries about 15 Å apart, which an inversion makes alike. r²SCAN relaxed its atoms (to 0.015 eV/Å, on a coarser mesh, and without the program's test for saddles) and its third vector. The energies are single points on a mesh of 12 k-points in the whole zone, in a single layer along the normal, with a Gaussian smearing of 0.15 eV extrapolated to none, and with the search for lower electronic states on. Those in PBEsol and RPBE are on r²SCAN's structures, scaled evenly to each method's own bulk volume. The plane waves fade out smoothly around 510 eV in r²SCAN, 450 eV in PBEsol and 450 eV in RPBE. The boundary's energy is the excess over the perfect crystal, on the same k-points in the plane, so that much of their error cancels.", "method_of_the_resistance": "Landauer transmission at zero bias between two semi-infinite perfect crystals, from plane-wave PAW DFT in our DFT code, in r²SCAN, PBEsol and LAK (the meta-GGA of Lebeda, Aschebrock and Kümmel), all on one structure. The junction's potential comes from a slab of 730 atoms, with about 15 Å or more of each crystal, k-points that span 38 Å or more, a Gaussian smearing of 0.1 eV and no search for lower electronic states. Each crystal's potential comes from a bulk run of its own. The plane waves fade out smoothly around 510 eV in r²SCAN, 390 eV in PBEsol and 570 eV in LAK. The conductance per area, G, is averaged over the electrons' energies at 300 K, with the atoms at rest, and is summed over 32 inequivalent k-points in r²SCAN, on a fixed mesh of 10×6. With G₁ and G₂ the perfect crystals' ballistic conductances, the specific resistance is 1/G − (1/G₁ + 1/G₂)/2, a formula that takes the arriving electrons' directions to be randomised. 1 fΩ m² is 10⁻¹⁵ Ω m². The junction is one boundary of the periodic cell, cut midway to the next on each side, and not relaxed again. The program's second, refined self-consistent run was left out.", "structure_found_by": "Learned potentials only proposed the structures. 4 independent searches, and one more from their best, made 4,088 trials on the learned PET-MAD-XS, many with annealing, that varied the grains' slide and the boundary's number of atoms, and exchanged unlike atoms, at the crystal's own composition. The learned PET-MAD ranked the best, and another learned potential annealed the lowest again. r²SCAN relaxed 30 candidates, and this is the lowest that ended soundly, as the relaxation's mesh ranked them. No larger repeat was tried, and the search kept the boundary to a layer about 10 Å thick.", "tests": "These tests began from our usual meshes, which have a single layer of k-points along the normal. We tested one randomly drawn high-angle boundary in each of nine conductors, in r²SCAN. Grains about 1.7 times as thick changed the energy by at most 3%. Outside MoSi2, they changed the resistance by 4% in Cu and by under 2% in the rest. In six, 18 Å of each crystal in place of 11, and a finer sum over k-points, each changed the resistance by under 1%. MoSi2's changed by 7% with a longer slab and by 2% with a finer sum. Searches twice as long, from other seeds, changed the energy by at most 1.9% for eight boundaries in elemental metals and eight in compounds, but two of their resistances by 5 and 9%. For one boundary each in CoAl, RhAl, IrAl, NiSi and NiSi2, 22 Å of each crystal in place of 15 changed the resistance by at most 0.4%, though a crystal's potential had strayed by up to 0.5 eV. On 15 ordered grain boundaries in 11 conductors, 25 Å of each crystal in the slab changed the resistance by at most 0.5%. As a second code, SIESTA with TBtrans repeated 21 of our smaller general boundaries and faults in PBEsol, on the same structures and by the same formula. Of those, 9 had guests, and all were drawn at random. Our DFT code's whole resistance differed from SIESTA's by a median 0.9%, and by at most 19%.", "lab_check": "We found no usable measurement of the resistance of a boundary or fault in such a compound. On elemental metals' clean boundaries this method missed its lab check, as in earlier studies, since real polycrystals resisted up to several times as much. These energies haven't been compared with measurements.", "geometry": {"chosen": "At random, from the boundaries with unlike planes on the two sides that fit a small periodic cell, are turned by over 15° and lie over 10° from a symmetric one, leaving out those near Σ3 to Σ11. It stands for a general boundary, but isn't a draw from a real film's.", "lower grain": {"plane": "(1 -12 8)", "along_x": "[4 1 1]"}, "upper grain": {"plane": "(14 -3 2)", "along_x": "[1 4 -1]"}, "disorientation_deg": 46.8, "that_smallest_equivalent_rotation's_axis_from_the_boundary's_normal_deg": 41, "sigma": 19, "largest_strain_of_either_grain_in_the_plane_percent": 0.0, "r²SCAN_lattice_constants_A": [5.316, 5.316, 5.316]}, "doubts": ["Some of these results are doubtful; see the notes after them."], "energy_J_m2": {"r²SCAN": 1.48, "PBEsol": 1.36, "RPBE": 1.18}, "resistance": {"r²SCAN": {"specific_resistance_fOhm_m2": 1.91, "conductance_per_fOhm_m2": 0.3162, "perfect_crystal's_ballistic_conductance_per_fOhm_m2": {"lower grain": 0.798, "upper grain": 0.794}, "percent_of_channels_reflected": {"lower grain": 60.4, "upper grain": 60.2}, "percent_that_must_reflect_for_want_of_a_channel_at_the_same_wavevector_of_this_cell": {"lower grain": 3.0, "upper grain": 3.0}, "change_in_the_resistance_on_every_other_k_point_percent": 0.2}, "PBEsol": {"specific_resistance_fOhm_m2": 1.81, "conductance_per_fOhm_m2": 0.3275, "perfect_crystal's_ballistic_conductance_per_fOhm_m2": 0.804, "percent_of_channels_reflected": 59.3, "percent_that_must_reflect_for_want_of_a_channel_at_the_same_wavevector_of_this_cell": 3.0, "change_in_the_resistance_on_every_other_k_point_percent": 0.2}, "LAK": {"specific_resistance_fOhm_m2": 2.0, "conductance_per_fOhm_m2": 0.306, "perfect_crystal's_ballistic_conductance_per_fOhm_m2": {"lower grain": 0.794, "upper grain": 0.787}, "percent_of_channels_reflected": {"lower grain": 61.5, "upper grain": 61.1}, "percent_that_must_reflect_for_want_of_a_channel_at_the_same_wavevector_of_this_cell": {"lower grain": 4.0, "upper grain": 3.0}, "change_in_the_resistance_on_every_other_k_point_percent": 0.2}}, "its_range_across_methods_as_percent_of_their_mean": 10.2, "resistivity_that_one_such_boundary_across_a_line_every_10_nm_would_add_uOhm_cm": {"r²SCAN": 19.1, "PBEsol": 18.1, "LAK": 20.0}, "resistance_over_that_of_a_wall_that_scatters_every_electron_at_random": {"r²SCAN": 1.5, "PBEsol": 1.5, "LAK": 1.6}, "copper_by_the_same_methods": {"of": "the same boundary", "specific_resistance_fOhm_m2": {"r²SCAN": 0.124, "PBEsol": 0.124, "LAK": 0.128}, "this_one's_over_that": {"r²SCAN": 15, "PBEsol": 15, "LAK": 16}}, "another_form_of_this_boundary": {"about": "In r²SCAN, the highest form on which one of the searches ended, as the relaxation's mesh ranked them.", "energy_J_m2": 1.53, "specific_resistance_fOhm_m2": 1.97}, "the_boundary": {"about": "In r²SCAN, against the perfect crystal with as many atoms. An atom is disturbed if its dozen or so nearest neighbours lie, as a root mean square, over 0.23 Å from their places on either side, where one of the wrong element counts as missing.", "repeat's_area_A2": 204.2, "excess_volume_A3_per_A2": 0.19, "disturbed_atoms_per_nm2": 57.8, "thickness_of_their_layer_A": 8.9, "change_in_pairs_within_2.48_A_per_nm2": {"Si–Si": 12.2, "Si–Co": -17.6, "Co–Co": 0.0}, "shortest_distances_A": {"Si–Si": {"here": 2.28, "in_the_bulk": 2.66}, "Si–Co": {"here": 2.17, "in_the_bulk": 2.3}, "Co–Co": {"here": 2.56, "in_the_bulk": 3.76}}, "roomiest_hole's_distance_to_its_atoms_A": {"here": 2.36, "in_the_bulk": 2.3}}, "structure": {"repeat_in_the_plane_A": [[11.276, 0.0, 0.0], [-5.0115, 18.1128, 0.0]], "lower_crystal": {"fills_the_heights_below_A": -0.046, "vectors_A": [[-11.276, 0.0, 0.0], [5.0115, -18.1128, 0.0], [-5.638, 8.1898, 0.1838]], "atoms_A": [["Co", 8.457, 4.095, 0.092], ["Si", 10.336, 5.395, -0.184], ["Si", 14.095, 7.995, -0.735]]}, "atoms_between_A": [["Si", 1.551, 4.504, -0.119], ["Co", 8.382, 4.084, -0.041], ["Si", 4.067, 3.642, 0.082], ["Si", 4.713, 13.609, 0.119], ["Si", 6.516, 2.764, 0.249], ["Si", 7.256, 12.74, 0.302], ["Co", 2.196, 2.33, 0.326], ["Co", 2.839, 12.317, 0.403], ["Si", -1.524, 11.847, 0.45], ["Si", 9.012, 1.951, 0.462], ["Si", 0.968, 10.996, 0.616], ["Si", 0.333, 1.061, 0.658], ["Co", 7.859, 10.561, 0.683], ["Si", 3.441, 10.116, 0.752], ["Co", 7.195, 0.606, 0.849], ["Si", 5.961, 9.268, 0.919], ["Si", 2.841, 0.189, 0.924], ["Co", 1.562, 8.814, 0.997], ["Si", 8.435, 8.375, 1.072], ["Si", 0.307, 17.436, 1.128], ["Co", -4.056, 17.005, 1.221], ["Si", -0.34, 7.53, 1.247], ["Co", 6.539, 7.085, 1.31], ["Si", 2.171, 6.628, 1.368], ["Si", 2.879, 16.592, 1.45], ["Si", 4.657, 5.761, 1.556], ["Co", 0.281, 5.341, 1.597], ["Si", 5.327, 15.71, 1.6], ["Si", 7.133, 4.911, 1.685], ["Si", -3.41, 14.85, 1.729], ["Co", 1.017, 15.298, 1.74], ["Si", 9.655, 4.075, 1.88], ["Si", -0.886, 13.992, 1.958], ["Co", 5.304, 3.579, 2.026], ["Co", 5.979, 13.556, 2.058], ["Si", 0.923, 3.188, 2.06], ["Si", 1.648, 13.124, 2.199], ["Si", 3.438, 2.283, 2.282], ["Si", 4.083, 12.266, 2.329], ["Co", 10.284, 1.907, 2.331], ["Co", -0.25, 11.818, 2.38], ["Si", 6.594, 11.355, 2.419], ["Si", 5.936, 1.433, 2.592], ["Si", -2.186, 10.529, 2.623], ["Co", 4.697, 10.081, 2.671], ["Si", 0.3, 9.611, 2.753], ["Si", 5.912, 17.924, 2.785], ["Si", 8.435, 0.58, 2.798], ["Co", 4.074, 0.108, 2.917], ["Si", 2.79, 8.779, 2.927], ["Co", -1.608, 8.344, 3.017], ["Si", 5.285, 7.9, 3.048], ["Si", -2.807, 16.928, 3.142], ["Si", 7.749, 7.089, 3.258], ["Co", 3.398, 6.592, 3.305], ["Si", -0.997, 6.155, 3.338], ["Si", -0.275, 16.083, 3.456], ["Si", 1.513, 5.3, 3.533], ["Co", 4.234, 16.538, 3.572], ["Co", 8.355, 4.909, 3.594], ["Si", 2.259, 15.262, 3.661], ["Co", -2.205, 14.768, 3.708], ["Si", 4.044, 4.438, 3.741], ["Si", 4.789, 14.347, 3.827], ["Si", 7.253, 13.463, 3.914], ["Si", 6.505, 3.577, 3.978], ["Co", 2.175, 3.117, 4.004], ["Si", 9.001, 2.765, 4.019], ["Si", -1.546, 12.583, 4.088], ["Si", 0.285, 1.833, 4.201], ["Co", 2.978, 13.072, 4.247], ["Si", 0.958, 11.753, 4.297], ["Si", 3.401, 10.823, 4.396], ["Co", 7.798, 11.332, 4.419], ["Si", 2.741, 0.98, 4.528], ["Co", 7.19, 1.412, 4.586], ["Si", 5.859, 10.126, 4.631], ["Co", 1.525, 9.582, 4.696], ["Co", -4.333, 17.63, 4.749], ["Si", 8.432, 9.112, 4.778], ["Si", 5.298, 0.056, 4.882], ["Si", -0.388, 8.272, 4.947], ["Si", 2.077, 7.385, 5.014], ["Co", 6.482, 7.94, 5.056], ["Si", 2.796, 17.423, 5.146], ["Si", 4.573, 6.693, 5.221], ["Co", 0.193, 6.082, 5.291], ["Si", 7.118, 5.7, 5.334], ["Co", 0.975, 16.011, 5.504], ["Si", 9.537, 4.862, 5.511], ["Si", -3.213, 15.748, 5.524], ["Si", -0.922, 14.692, 5.569], ["Si", 1.458, 13.846, 5.662], ["Si", 0.963, 3.988, 5.683], ["Si", 5.131, 16.41, 5.694], ["Co", 5.249, 4.518, 5.698], ["Co", 10.281, 2.734, 5.86], ["Si", 3.407, 3.118, 5.948], ["Co", -0.368, 12.443, 6.07], ["Si", 5.847, 2.326, 6.154], ["Si", -2.153, 11.111, 6.185], ["Si", 6.575, 11.962, 6.227], ["Si", 10.807, 0.594, 6.291], ["Co", 4.479, 11.052, 6.378], ["Si", 6.364, 14.327, 6.403], ["Si", 0.228, 10.202, 6.466], ["Si", 8.425, 1.436, 6.493], ["Co", 4.03, 0.999, 6.511], ["Si", 5.019, 8.833, 6.565], ["Si", -3.026, 17.988, 6.605], ["Si", 3.603, 13.261, 6.721], ["Co", -1.653, 9.007, 6.841], ["Si", 7.785, 7.575, 6.841], ["Si", 2.598, 9.746, 6.848], ["Co", -1.446, 16.417, 7.05], ["Co", 3.155, 7.516, 7.052], ["Si", -1.098, 6.798, 7.094], ["Si", 3.843, 5.41, 7.148], ["Si", 2.656, 16.014, 7.184], ["Si", 1.334, 6.093, 7.23], ["Co", 8.182, 5.457, 7.397], ["Co", 4.181, 17.668, 7.459], ["Si", 0.369, 2.589, 7.579], ["Si", 1.124, 12.739, 7.713], ["Si", 9.341, 3.603, 7.727], ["Co", 4.693, 15.109, 7.743], ["Co", 2.17, 3.888, 7.797], ["Si", 0.425, 15.586, 7.977], ["Si", 6.906, 3.21, 8.102], ["Si", -1.499, 12.472, 8.135], ["Co", 0.466, 0.426, 8.268], ["Si", -0.2, 17.961, 8.328], ["Co", 2.99, 11.691, 8.357], ["Si", 6.014, 5.43, 8.379], ["Co", 1.018, 8.543, 8.388], ["Si", 7.906, 9.17, 8.463], ["Si", -2.073, 14.797, 8.498], ["Si", 7.335, 11.525, 8.51], ["Si", 4.024, 2.336, 8.552], ["Co", -0.658, 5.234, 8.769], ["Si", 5.225, 8.147, 8.771], ["Si", 4.962, 10.672, 8.822], ["Co", 8.561, 1.786, 8.849], ["Si", 6.611, 14.168, 8.928], ["Si", -2.704, 17.295, 8.932], ["Co", 1.824, 17.043, 9.076], ["Co", -0.088, 13.826, 9.3], ["Si", 5.984, 16.645, 9.305], ["Co", 7.151, 7.148, 9.316], ["Si", 4.172, 13.451, 9.324], ["Si", 3.592, 4.762, 9.347], ["Co", -1.994, 10.579, 9.379], ["Si", 2.855, 7.549, 9.385], ["Si", 1.757, 1.816, 9.444], ["Si", 2.204, 9.995, 9.642], ["Co", 5.481, 3.713, 9.815], ["Si", 1.068, 4.3, 9.825], ["Si", 3.648, 15.906, 9.866], ["Si", 0.477, 6.848, 9.938], ["Si", 10.445, 1.004, 9.982], ["Si", 1.681, 12.67, 10.063], ["Co", 3.602, 0.691, 10.094], ["Co", 6.021, 12.314, 10.17], ["Co", -3.39, 15.542, 10.172], ["Si", 9.864, 3.481, 10.179], ["Si", -0.182, 9.406, 10.183], ["Si", 9.157, 6.114, 10.289], ["Si", 8.01, 0.265, 10.44], ["Co", 4.195, 9.147, 10.483], ["Si", 1.155, 15.314, 10.499], ["Si", -0.735, 12.0, 10.637], ["Si", 7.384, 2.775, 10.659], ["Si", 8.6, 8.655, 10.723], ["Co", 2.415, 5.829, 10.844], ["Co", 3.621, 11.623, 10.863], ["Si", 0.496, 17.784, 10.875], ["Si", 6.703, 5.415, 10.938], ["Si", -1.426, 14.57, 11.024], ["Si", 7.987, 11.301, 11.13], ["Co", 0.461, 2.547, 11.136], ["Co", 3.007, 14.12, 11.212], ["Co", 4.858, 17.327, 11.252], ["Si", 6.106, 7.984, 11.281], ["Si", 4.865, 2.136, 11.343], ["Co", 1.16, 10.923, 11.44], ["Si", -2.069, 17.053, 11.457], ["Si", 7.321, 13.798, 11.547], ["Co", -0.843, 7.647, 11.578], ["Si", 4.287, 4.669, 11.674], ["Si", 5.569, 10.546, 11.68], ["Co", 8.57, 4.398, 11.777], ["Si", 2.353, 1.476, 11.907], ["Si", 3.64, 7.378, 11.947], ["Si", -4.517, 16.356, 11.994], ["Si", 4.93, 13.186, 12.099], ["Co", 6.764, 1.138, 12.128], ["Co", -0.145, 16.054, 12.228], ["Si", 1.753, 4.083, 12.261], ["Si", 2.951, 9.802, 12.319], ["Co", -2.054, 12.788, 12.341], ["Si", -0.166, 0.764, 12.445], ["Co", 7.392, 9.503, 12.461], ["Si", 1.038, 6.618, 12.511], ["Si", 4.191, 15.628, 12.567], ["Co", 5.505, 6.279, 12.694], ["Si", 2.289, 12.482, 12.712], ["Si", 0.444, 9.166, 12.783], ["Si", -0.853, 3.37, 12.788], ["Si", 8.62, 0.087, 12.968], ["Si", -1.441, 5.915, 12.991], ["Si", 1.733, 14.986, 13.04], ["Co", 3.617, 2.998, 13.053], ["Si", -0.167, 11.743, 13.186], ["Co", -3.291, 17.841, 13.24], ["Si", 7.998, 2.687, 13.282], ["Co", 6.115, 14.635, 13.351], ["Co", 4.231, 11.407, 13.362], ["Si", -2.046, 8.454, 13.374], ["Si", 1.094, 17.527, 13.498], ["Si", 7.358, 5.211, 13.576], ["Si", -0.788, 14.29, 13.582], ["Co", 2.329, 8.124, 13.673], ["Si", -2.676, 11.033, 13.709], ["Si", 5.497, 1.955, 13.874], ["Si", 6.754, 7.793, 13.89], ["Co", 0.422, 4.89, 13.922], ["Si", -1.382, 16.828, 14.028], ["Si", -3.267, 13.603, 14.126], ["Si", 4.906, 4.547, 14.159], ["Co", 9.843, 1.612, 14.165], ["Si", 6.122, 10.349, 14.243], ["Co", 2.966, 16.469, 14.325], ["Si", 2.991, 1.255, 14.415], ["Co", 1.075, 13.265, 14.434], ["Si", 4.234, 7.08, 14.471], ["Co", -0.799, 10.0, 14.535], ["Si", -3.931, 16.129, 14.602], ["Si", 5.463, 12.883, 14.686], ["Si", 2.324, 3.843, 14.753], ["Co", 8.594, 6.722, 14.769], ["Si", 3.616, 9.669, 14.817], ["Si", 0.453, 0.559, 14.981]], "upper_crystal": {"fills_the_heights_above_A": 14.945, "vectors_A": [[11.276, 0.0, 0.0], [-5.0115, 18.1128, 0.0], [-1.8793, -3.2499, 0.1838]], "atoms_A": [["Co", -3.29, -3.964, 11.314], ["Si", -2.037, -2.448, 12.509], ["Si", 0.468, 0.586, 14.899]]}}, "notes_on_the_results": {"doubts": ["Fewer than two of the independent searches ended on a form that r²SCAN puts within 0.03 J/m² of this one, so a lower one may well exist.", "Atoms in the middle between the two boundaries lie up to 0.2 Å from the crystal's sites, so the junction is strained where it meets the perfect crystals, and a longer cell may give other values.", "In r²SCAN and PBEsol: a crystal's potential in the slab strays from its bulk's by over 0.15 eV somewhere, so the slab may be too short."]}, "run_times": ["r²SCAN relaxation of the bulk, in our DFT code (3 atoms): 9 s on 16 vCPUs (AMD EPYC).", "search for the boundary's low forms, on the learned potentials PET-MAD-XS and PET-MAD, 5 runs: 12,603 to 14,528 s each on 32 vCPUs (AMD EPYC).", "anneals by molecular dynamics, and relaxations with a learned potential, and not DFT, 3 runs (480 to 531 atoms): 715 to 1,162 s each on one shared H100.", "r²SCAN relaxation of a form of the boundary, in our DFT code, 30 runs (480 to 531 atoms): 20 to 61 s each on one H100.", "r²SCAN single points of the grains' perfect crystals, in our DFT code, 2 runs (3 atoms): 13 s each on one H100.", "r²SCAN single point of the bicrystal, in our DFT code, 2 runs (480 to 519 atoms): 126 to 128 s each on one H100.", "PBEsol relaxation of the bulk, in our DFT code (3 atoms): 7 s on 16 vCPUs (AMD EPYC).", "PBEsol single point of the bicrystal, in our DFT code (480 atoms): 46 s on one H100.", "PBEsol single points of the grains' perfect crystals, in our DFT code (3 atoms): 19 s on one H100.", "RPBE relaxation of the bulk, in our DFT code (3 atoms): 10 s on 16 vCPUs (AMD EPYC).", "RPBE single point of the bicrystal, in our DFT code (480 atoms): 52 s on one H100.", "RPBE single points of the grains' perfect crystals, in our DFT code (3 atoms): 19 s on one H100.", "r²SCAN transmission in our DFT code, 2 runs (730 to 750 atoms): 1,365 to 1,395 s each on one H100.", "PBEsol transmission in our DFT code (730 atoms): 858 s on one H100.", "LAK transmission in our DFT code (730 atoms): 2,627 s on one H100."]}